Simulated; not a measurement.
{"title": "Al dissolved in W", "series": ["Al in elemental metals, on the host's site", "Guests in W, on the host's site"], "method": "Plane-wave PAW DFT in our DFT code, in a neutral periodic cell of the ideal crystal, of fixed size, at 0 K, with no zero-point energy or spin–orbit coupling. The learned potential PET-OMat-S 1.0 proposed starting structures, and gives none of the values. r²SCAN relaxed them with quicker settings: a 2×2×2 k-mesh, a smearing of 0.2 eV, coarser grids, larger cores for a host's late metals, and plane waves that fade out around 390 eV. r²SCAN's energies are single points at those structures, on a 5×5×5 mesh (interpolated from a coarser one) with that cutoff at 390 eV and a search for lower electronic and magnetic states, and are extrapolated from a smearing of 0.1 eV to none. PBEsol, RPBE and optB86b-vdW gave single points on the coarse mesh, with spin only where r²SCAN has moments and with those structures stretched to each one's own lattice, and take r²SCAN's correction for the mesh.", "definitions": "A solution energy is that of putting one guest atom in the crystal, and is positive where that costs energy. The guest comes from face-centred cubic Al. A removed host atom joins the host. A relaxation volume is by how much the defect would swell a free crystal, from the cell's pressure. The strain energy is roughly what that swelling would take off the solution energy, and hasn't been taken off. A route's highest saddle includes the making of any vacancy, and so is its activation energy in equilibrium, along its easiest direction. Routes and sites that aren't listed aren't compared, and may be lower.", "known_errors": "These solution energies haven't been checked against measurements. In metals, solutes' activation energies by vacancies were on average 6% off the measured ones, and their differences 74%. That misses our mark for the differences. In tests, a final mesh 1.6 times as dense moved 9 solution energies by 0.03 eV on average (0.9% of their size, and 0.06 eV at most). Cells of twice the size moved 15 solution energies by 0.05 eV on average (1.4% of their size, and 0.19 eV at most). VASP in our DFT code's place moved 9 solution energies by 0.01 eV on average (0.3% of their size, and 0.03 eV at most).", "host": {"name": "W", "structure": "body-centred cubic", "space_group": "Im-3m (229)", "r²SCAN lattice constants, Å": [3.169, 3.169, 3.169], "r²SCAN bulk modulus, GPa": 319, "supercell": "108 sites, at least 13.44 Å from their images"}, "sites": {"on the W site": {"solution energy, eV": {"r²SCAN": -0.05, "PBEsol": 0.01, "RPBE": 0.01, "optB86b-vdW": 0.02}, "agreement": "r²SCAN, PBEsol, RPBE and optB86b-vdW put it from -0.05 to 0.02 eV, a spread of 140% of r²SCAN's value, and differ on its sign.", "in r²SCAN": {"guest's nearest atoms' distances, Å": {"W": [2.77, 2.77, 2.77, 2.77, 2.77, 2.77, 2.77, 2.77, 3.13, 3.13, 3.13, 3.13, 3.13, 3.13]}, "guest's Bader charge, e": 1.59, "guest's Bader volume, Å³": 7.0, "guest's moment, μB": 0.0, "relaxation volume, Å³": -1.3, "those distances in the perfect crystal, Å": {"W": [2.74, 2.74, 2.74, 2.74, 2.74, 2.74, 2.74, 2.74, 3.17, 3.17, 3.17, 3.17, 3.17, 3.17]}, "guest's distance from the site, Å": 0.0, "largest move of a host atom, Å": 0.04, "strain energy of the fixed cell, eV": 0.0, "atoms around the guest (x y z from it, Å)": "W 1.60 -1.60 1.60; W 1.60 -1.60 -1.60; W 1.60 1.60 -1.60; W -1.60 -1.60 1.60; W -1.60 1.60 -1.60; W -1.60 -1.60 -1.60; W 1.60 1.60 1.60; W -1.60 1.60 1.60; W 0.00 -3.13 0.00; W 0.00 3.13 0.00; W 0.00 0.00 3.13; W 0.00 0.00 -3.13; W 3.13 0.00 0.00; W -3.13 0.00 0.00"}}}, "compared": {"each route's highest saddle over the guest on its lowest site, eV": {"by vacancies": {"r²SCAN": 5.49, "PBEsol": 5.19, "RPBE": 4.91, "optB86b-vdW": 5.02}}}, "run_times": ["r²SCAN relaxation of the perfect supercell, in our DFT code (108 atoms): 88 s on 16 vCPUs (AMD EPYC).", "r²SCAN single points at the full cutoff, on the fine mesh with a search for lower electronic states, and on the coarse mesh, in our DFT code, 2 runs (108 atoms): 677 to 1,009 s each on 16 vCPUs (AMD EPYC).", "single points in PBEsol, RPBE, optB86b-vdW, in our DFT code, 2 runs (108 atoms): 211 to 259 s each on 8 vCPUs (AMD EPYC).", "relaxations of a reference crystal or molecule in each functional, in our DFT code, 4 runs (1 to 4 atoms): 4 to 11 s each on 8 vCPUs (AMD EPYC).", "a search for single sites' forms with the learned potential PET-OMat-S 1.0, which only proposes structures (108 atoms): 57 s on 4 vCPUs (AMD EPYC).", "r²SCAN relaxations of one site, in our DFT code (108 atoms): 115 s on 8 vCPUs (AMD EPYC)."]}